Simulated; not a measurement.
{"formula": "RbGeCl3", "space_group": "P2_1/m", "property": "orbital make-up of the electronic states", "method": {"name": "r²SCAN+rVV10, with Löwdin's projections of the states", "program": "our DFT code", "known_error": "In our tests on 61 crystals, our DFT code and VASP agreed within 0.05 eV on a centre and 1 point on a share nine times in ten, but another choice of orbitals often changes a share by 10 to 60% of itself, and typically moves a centre by 0.1 eV, or by 0.3 for an early metal's d and 0.7 for a metal's p."}, "notes": ["Our DFT code projects the states on free atoms' orbitals, made orthogonal by Löwdin's method, and our own script averages over energy, so counts and shares are approximate.", "A shell's centre is the mean energy of the middle 80% of its filled states, over all its element's atoms, and its marks are the means around their 10% and 90% points. Its count includes its share of the bonds, so a formally empty shell has one too.", "Energies are from the valence-band top, and states are counted down to −17 eV. A shell may have gaps between its marks, so its centre is a mean and needn't be a level. Weight in a distant band can pull a mark far out, and the centre too.", "The shares of the highest filled and the lowest empty state are means over any states that are degenerate with them. Those within 0.3 eV can differ, since a flatter band nearby can outweigh that state.", "The rest of the states lies in shells that aren't named, such as most elements' outer s, or in no orbital, as between the atoms. Most metals' empty p shells aren't projected on, so their neighbours' counts and shares take in part of that weight.", "These states are calculated without spin–orbit coupling, which would split Rb 4p.", "The remaining notes are on the crystal's structure and ground state.", "The gap of a halide in r²SCAN+rVV10 is typically 25 to 35% too narrow, by our tests."], "structure": {"cell": {"a": 5.763, "b": 6.871, "c": 7.739, "beta": 105.33}, "sites": [["Rb", "2e", 0.1772, 0.25, 0.2896], ["Ge", "2e", 0.4234, 0.25, 0.8808], ["Cl", "2e", 0.8236, 0.25, 0.8674], ["Cl", "4f", 0.3075, 0.0021, 0.6741]], "relaxed_in": "r²SCAN+rVV10", "starting_structure": "a calculated one from the Alexandria database"}, "values": {"filled_shells": {"Rb 4p": {"electrons_per_atom": 6.0, "centre_eV": -9.15, "lower_mark_eV": -9.2, "upper_mark_eV": -9.1}, "Ge 4s": {"electrons_per_atom": 1.8, "centre_eV": -5.29, "lower_mark_eV": -11.3, "upper_mark_eV": -0.2}, "Ge 4p": {"electrons_per_atom": 1.8, "centre_eV": null, "lower_mark_eV": null, "upper_mark_eV": -0.2}, "Cl 3p": {"electrons_per_atom": 5.5, "centre_eV": -2.13, "lower_mark_eV": -4.1, "upper_mark_eV": -1.0}}, "shares_within_0.3_eV_of_the_valence_band_top_percent": {"Cl 3p": 54, "Ge 4s": 25, "Ge 4p": 19, "the rest": 2}, "shares_within_0.3_eV_of_the_conduction_band_bottom_percent": {"Ge 4p": 65, "Cl 3p": 21, "Ge 4s": 1, "the rest": 13}, "shares_of_the_highest_filled_state_percent": {"Cl 3p": 53, "Ge 4s": 25, "Ge 4p": 20, "the rest": 1}, "shares_of_the_lowest_empty_state_percent": {"Ge 4p": 67, "Cl 3p": 19, "the rest": 13}}, "ground_state": {"method": "r²SCAN+rVV10", "program": "our DFT code", "energy_above_hull_meV_per_atom": 0, "magnetic_order": "none"}, "notes_on_the_results": {"notes": ["Part of Ge 4p lies far down, among the s bands, which pull its lower mark down to −14.5 eV, and can pull its centre too, which comes out at −4.13 eV, so neither is given as a value.", "The highest energy at which Rb 4p holds most of the states is −9.08 eV, and the next band begins 1.75 eV above that.", "The remaining notes are on the crystal's structure and ground state.", "The crystal's relaxation began in space group P2_1/c with 20 atoms in the primitive cell, and ended within 0.03 Å of the higher symmetry of space group P2_1/m."]}, "run_times": {"this_property": ["Our DFT code, r²SCAN+rVV10 single point with density of states (10 atoms, 80 k-points, 640-point k-mesh for the density of states): 30 s on 16 vCPUs (Intel Xeon)."]}}